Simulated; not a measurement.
{"formula": "ScPt2Sn", "space_group": "Pmmn", "property": "relaxed structure and formation energy", "method": {"name": "r²SCAN", "program": "our DFT code", "known_error": "On alloys and other crystals with few anions or none in our tests, it missed measured formation enthalpies by 0.05 eV per atom and volumes by 1.5% on average. Its competing phases and elements may have used any of our builds. Put on one zero, their energies agreed within 0.13 meV per atom in nine of ten, but about one magnetic run in fifty ended in another state."}, "notes": ["A learned potential took the relaxation's first steps, and DFT finished it. No distortion of lower symmetry was looked for, except any that an order of spins or orbitals brings, so the crystal may be unstable against one.", "The values with spin–orbit coupling rest on a further run, with no atom moved. All the others leave it out. In our tests on six compounds, our DFT code and VASP differed by 0.01 eV per atom on average in the coupling's effect on the formation energy.", "The hull is built from a list of measured and predicted phases of these elements, in the same method. Most of those were relaxed by a learned potential and then loosely by DFT, which in a few left the potential's cell as it was.", "In our tests the cohesive energies of 22 transition metals missed by 0.4 eV per atom on average, and a compound carries its elements' errors in proportion.", "The states at the Fermi level are averaged over about 0.1 eV.", "The formation energy is relative to hcp Sc (ferromagnetic in r²SCAN, unlike the real metal; the moments lower that metal by about 40 meV per Sc atom), fcc Pt and grey Sn.", "r²SCAN puts grey tin, the reference for Sn, about 0.1 eV per atom too far below white tin, the metal (against the real difference in Mehl et al., arXiv:2010.07168). So a metal's formation energy can be about 0.1 eV too high for each Sn atom, as our fit to measured intermetallics also finds, with a wide scatter. That changes its energy above the hull only where elemental Sn is a competing phase."], "values": {"formation_energy_eV_per_atom": -0.954, "energy_above_hull_meV_per_atom": 74, "cohesive_energy_eV_per_atom": 5.62, "band_gap_eV": 0.0, "states_at_fermi_level_per_eV_per_atom": 0.5, "unenhanced_sommerfeld_coefficient_mJ_per_K2_per_mol_of_atoms": 1.18, "density_g_per_cm3": 13.11, "volume_Å3_per_atom": 17.54, "magnetic_order": "none", "formation_energy_with_spin_orbit_eV_per_atom": -0.919, "band_gap_with_spin_orbit_eV": 0.0, "states_at_fermi_level_with_spin_orbit_per_eV_per_atom": 0.5, "dimensions_of_bonding": 3, "is_polar": false, "nearest_neighbours_Å": {"Pt–Sn": 2.83, "Sc–Pt": 2.83}, "neighbours": {"Sc": "8 Pt (2 at 2.83, 4 at 2.88 and 2 at 2.91 Å) and 4 Sn (2 at 2.92 and 2 at 3.18 Å) [anticuboctahedron]", "Pt": "4 Sc (1 at 2.83, 2 at 2.88 and 1 at 2.91 Å), 4 Sn (1 at 2.83, 2 at 2.87 and 1 at 2.91 Å) and 4 Pt (1 at 2.91, 1 at 2.93 and 2 at 3.12 Å) [anticuboctahedron]", "Sn": "8 Pt (2 at 2.83, 4 at 2.87 and 2 at 2.91 Å) and 4 Sc (2 at 2.92 and 2 at 3.18 Å) [anticuboctahedron]"}, "lowest_mixture_of_other_formulas": [{"formula": "ScPtSn", "space_group": "F-43m", "share_of_atoms": 0.5, "formation_energy_eV_per_atom": -1.107, "structure_is_from": "OQMD"}, {"formula": "ScPt3", "space_group": "Pm-3m", "share_of_atoms": 0.333, "formation_energy_eV_per_atom": -1.119, "structure_is_from": "the Materials Project"}, {"formula": "PtSn", "space_group": "P6_3/mmc", "share_of_atoms": 0.167, "formation_energy_eV_per_atom": -0.607, "structure_is_from": "the Materials Project"}], "energy_above_that_mixture_meV_per_atom": 74}, "measured": ["Measured on ScSnPt2 (Fm-3m): volume 17.28 Å³/atom (diffraction)."], "structure": {"origin_choice": 2, "cell": {"a": 4.861, "b": 5.844, "c": 4.939}, "sites": [["Sc", "2a", 0.25, 0.25, 0.2075], ["Pt", "4e", 0.25, 0.0007, 0.6976], ["Sn", "2b", 0.25, 0.75, 0.2071]], "relaxed_in": "r²SCAN", "before_relaxation": {"source": "a calculated one from the Alexandria database", "space_group": "Pmmn", "origin_choice": 2, "cell": {"a": 4.897, "b": 5.859, "c": 4.991}, "sites": [["Sc", "2a", 0.25, 0.25, 0.2082], ["Pt", "4e", 0.25, 0.0009, 0.6982], ["Sn", "2b", 0.25, 0.75, 0.2068]]}}, "notes_on_the_results": {"notes": ["Another structure of this formula, one built by analogy with a form of YPt₂Sn, in space group P6_3/mmc, lies 59 meV per atom below the crystal. That structure has a formation energy of −1.012 eV per atom and 18.6 Å³ per atom, and is listed with 8 atoms in its primitive cell. On its own mesh of k-points, that structure's gap is zero in r²SCAN.", "The ScPtSn in the mixture lies 28 meV per atom below a measured form, which is in space group P-62c (COD 7222598).", "No lower state came from starting with parallel spins."]}, "run_times": {"relaxation_and_ground_state": ["The learned potential PET-MAD, first guess at the structure, which DFT may not use (8 atoms): 13 s on 4 vCPUs (AMD EPYC).", "Our DFT code, r²SCAN single point, 5 runs (8 atoms): from 11 s (240 k-points, light settings) to 22 s (588 k-points) on 4 vCPUs (Intel Xeon), summing to 89 s.", "Our DFT code, r²SCAN relaxation, 2 runs (8 atoms): 9 s (588 k-points, 5 steps) and 16 s (256 k-points, 6 steps) on 16 vCPUs (Intel Xeon).", "Our DFT code, r²SCAN single point with band energies (8 atoms, 300 k-points, bands at 270 k-points): 11 s on 16 vCPUs (Intel Xeon).", "Our DFT code, r²SCAN single point with density of states (8 atoms, 180 k-points, 1,440-point k-mesh for the density of states): 10 s on 16 vCPUs (Intel Xeon).", "Our DFT code, r²SCAN+SOC single point with density of states (8 atoms, 180 k-points, 1,440-point k-mesh for the density of states): 40 s on 16 vCPUs (Intel Xeon).", "Together these used 30 vCPU-minutes."]}}